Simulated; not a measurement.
{"formula": "SnO", "space_group": "I4/m", "property": "spin–orbit splittings at the band edges", "method": {"name": "r²SCAN with spin–orbit coupling", "program": "dft", "known_error": "In our tests on 11 semiconductors with no atom heavier than tellurium, r²SCAN's split-off energies were typically 5% under the measured ones (in Carrier and Wei, arXiv:cond-mat/0403409), while its gaps are usually too narrow, and its spin splittings have had only one test against measurement (Sakano et al., arXiv:1205.3005)."}, "notes": ["The bands, and so the gap, were made self-consistent with spin–orbit coupling, with no atom moved.", "The crystal has an inversion, which with time reversal keeps every level twofold, so no band's spins are split.", "Coordinates of k are in the reciprocal axes of the conventional cell.", "The remaining notes are on the crystal's structure and ground state.", "The gap in r²SCAN+rVV10 is typically 20 to 30% too narrow, by our tests."], "caution": "The crystal's structure or ground state is in some doubt; see the notes after the results.", "values": {"r²SCAN_gap_without_the_coupling_eV": 1.32, "r²SCAN_gap_with_the_coupling_eV": 1.32, "valence_top_at": "near k = (0.01, 0, 0.45)", "conduction_bottom_at": "near k = (0.21, 0.46, 0.5)", "valence_spin_splitting_meV": 0, "valence_spin_splitting_coefficient_α_eV_Å": 0, "conduction_spin_splitting_meV": 0, "conduction_spin_splitting_coefficient_α_eV_Å": 0}, "measured": ["Measured on SnO (P4/nmm): band gap 0.7 eV (indirect, approximate).", "Measured on SnO (P4/nmm): band gap 0.7 eV (indirect, optical absorption)."], "structure": {"cell": {"a": 10.251, "c": 3.256}, "sites": [["Sn", "8h", 0.0548, 0.2678, 0], ["O", "8h", 0.1217, 0.6287, 0]], "relaxed_in": "r²SCAN+rVV10", "starting_structure": "a calculated one from the Alexandria database"}, "ground_state": {"method": "r²SCAN+rVV10", "program": "dft", "energy_above_hull_meV_per_atom": 162, "magnetic_order": "none"}, "notes_on_the_results": {"notes": ["Without the coupling, neither edge is a threefold level that lies clear of the other bands, so no split-off energy is given.", "The remaining notes are on the crystal's structure and ground state.", "Another structure of this formula, a measured one (COD 1100021) in space group P4/nmm, lies 123 meV per atom below the crystal."]}, "run_times": {"this_property": ["r²SCAN single point, 2 runs (8 atoms): 6 s (81 k-points) and 15 s (324 k-points) on 4 vCPUs (Intel Xeon).", "r²SCAN single point with band energies, 3 runs (8 atoms, 81 k-points): from 7 s (bands at 15 k-points) to 14 s (bands at 69 k-points) on 4 vCPUs, summing to 30 s.", "r²SCAN+SOC single point with band energies (8 atoms, 81 k-points, with a search for the band edges over many further k-points): 8 s on 16 vCPUs (AMD EPYC).", "Together these used 5.5 vCPU-minutes."]}}